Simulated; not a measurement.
{"formula": "TeO3", "space_group": "P6_322", "property": "relaxed structure and formation energy", "method": {"name": "r²SCAN", "program": "our DFT code", "known_error": "On oxides and halides in our tests, it missed measured formation enthalpies by 0.07 eV per atom and volumes by 1% on average. Its competing phases and elements may have used any of our builds. Put on one zero, their energies agreed within 0.13 meV per atom in nine of ten, but about one magnetic run in fifty ended in another state."}, "notes": ["A learned potential took the relaxation's first steps, and DFT finished it. No distortion of lower symmetry was looked for, except any that an order of spins or orbitals brings, so the crystal may be unstable against one.", "The values with spin–orbit coupling rest on a further run, with no atom moved. All the others leave it out. In our tests on six compounds, our DFT code and VASP differed by 0.01 eV per atom on average in the coupling's effect on the formation energy.", "The hull is built from a list of measured and predicted phases of these elements, in the same method. Most of those were relaxed by a learned potential and then loosely by DFT, which in a few left the potential's cell as it was.", "The formation energy is relative to trigonal Te and O₂ molecules."], "structure": {"cell": {"a": 4.77, "c": 4.45}, "sites": [["Te", "2c", "1/3", "2/3", 0.25], ["O", "6g", 0.3395, 0, 0]], "relaxed_in": "r²SCAN", "before_relaxation": {"source": "a calculated one from the Open Quantum Materials Database", "space_group": "P6_322", "cell": {"a": 4.789, "c": 4.463}, "sites": [["Te", "2c", "1/3", "2/3", 0.25], ["O", "6g", 0.3331, 0, 0]]}}, "values": {"formation_energy_eV_per_atom": -0.856, "energy_above_hull_meV_per_atom": 76, "cohesive_energy_eV_per_atom": 3.55, "band_gap_eV": 0.9, "gap_is_direct": false, "least_direct_gap_eV": 1.12, "density_g_per_cm3": 6.65, "volume_Å3_per_atom": 10.96, "magnetic_order": "none", "formation_energy_with_spin_orbit_eV_per_atom": -0.838, "band_gap_with_spin_orbit_eV": 0.9, "least_direct_gap_with_spin_orbit_eV": 1.12, "dimensions_of_bonding": 3, "is_polar": false, "nearest_neighbours_Å": {"Te–O": 1.93}, "neighbours": {"Te": "6 O at 1.93 Å [TeO₆ octahedron]", "O": "2 Te at 1.93 Å (133° apart)"}, "lowest_mixture_of_other_formulas": [{"formula": "Te2O5", "space_group": "P2_1", "share_of_atoms": 0.875, "formation_energy_eV_per_atom": -1.001, "structure_is_from": "the Materials Project"}, {"formula": "O2", "space_group": "C2/m", "share_of_atoms": 0.125, "formation_energy_eV_per_atom": -0.028, "structure_is_from": "the Materials Project"}], "energy_above_that_mixture_meV_per_atom": 23}, "measured": ["Measured on TeO3 (VF3-type rhombohedral (phase I, beta-TeO3), R-3c): band gap 3.25 eV (powder).", "Measured on TeO3 (R-3c): band gap 3.1 eV (reanalysis of a published diffuse reflectance spectrum).", "Measured on TeO3 (amorphous, α): density 5.075 g/cm³ (289 K).", "Measured on TeO3 (R-3c): density 5.07 g/cm³.", "Measured on TeO3 (α): density 5.07 g/cm³.", "Measured on TeO3 (R-3c): formation enthalpy -348 kJ/mol (298 K).", "Measured on TeO3 (R-3c): formation enthalpy -352 kJ/mol.", "Measured on TeO3 (R-3c): formation enthalpy -348 kJ/mol, or -0.902 eV/atom (298 K).", "Measured on TeO3 (R-3c): volume 11.35 Å³/atom (diffraction).", "Measured on TeO3 (R-3c): volume 11.27 Å³/atom (diffraction)."], "notes_on_the_results": {"notes": ["Through its 6 O, Te shares corners with 6 Te (Te–O–Te 133°).", "The crystal lies 76 meV per atom above another structure of this formula, a measured one (COD 7035629) in space group R-3c. That structure has a formation energy of −0.932 eV per atom and 11.5 Å³ per atom, and is listed with 8 atoms in its primitive cell. On its own mesh of k-points, that structure's gap is 2.0 eV in r²SCAN.", "No moments survive from a start with parallel spins.", "The band gap is indirect, from A to Γ. The least direct gap lies at Γ.", "At its size, the gap in r²SCAN is typically 20 to 40% too narrow, by our tests, and can be under half the real one."]}, "run_times": {"relaxation_and_ground_state": ["The learned potential PET-MAD, first guess at the structure, which DFT may not use (8 atoms): 11 s on 4 vCPUs (AMD EPYC).", "Our DFT code, r²SCAN single point, 3 runs (8 atoms): from 6 s (162 k-points) to 9 s (576 k-points) on 4 vCPUs (AMD EPYC), summing to 22 s.", "Our DFT code, r²SCAN relaxation (8 atoms, 252 k-points, 7 steps): 11 s on 4 vCPUs (AMD EPYC).", "Our DFT code, r²SCAN single point with band energies, 3 runs (8 atoms, 7×7×7 k-mesh): from 7 s (bands at 6 k-points) to 13 s (bands at 133 k-points) on 4 vCPUs (AMD EPYC), summing to 27 s.", "Our DFT code, r²SCAN+SOC single point with band energies (8 atoms, 162 k-points, bands at 9 k-points): 10 s on 4 vCPUs (AMD EPYC).", "Together these used 5.4 vCPU-minutes."]}}